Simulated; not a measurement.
{"formula": "ZrTe", "space_group": "Pnma", "property": "vacancy", "of": {"defect": "Te vacancy", "charge": 0}, "method": {"name": "r²SCAN supercell, relaxed in a fixed cell", "program": "dft", "known_error": "In 25 pure metals the vacancy's energy was 0.3 eV from the measured one on average and up to 1.1 eV off; no alloy or metallic compound was checked, and of magnetic compounds only two oxides, whose O vacancies were 0.3 and 0.9 eV too high."}, "notes": ["It is in a supercell of 48 atoms that repeats every 10.2 Å.", "In the compound the chemical potential of Te is at most its element's, and wherever it is lower, the vacancy costs less by as much.", "The values leave out spin–orbit coupling.", "The remaining notes are on the crystal's structure and ground state.", "A real form can lie above another if it is made at high pressure or temperature. DFT can also misrank two forms, as r²SCAN puts rutile above anatase, and hcp Co above bcc."], "structure": {"cell": {"a": 7.438, "b": 3.812, "c": 6.993}, "sites": [["Zr", "4c", 0.0076, 0.25, 0.1876], ["Te", "4c", 0.2087, 0.25, 0.5752]], "relaxed_in": "r²SCAN", "starting_structure": "a measured one from the Crystallography Open Database"}, "values": {"formation_energy_with_its_atom_put_in_its_element_eV": 4.07, "the_same_with_no_atom_moved_eV": 4.18, "element_as": "trigonal Te (space group P3_121)", "change_of_net_moment_muB": 0.3}, "ground_state": {"method": "r²SCAN", "program": "dft", "energy_above_hull_meV_per_atom": 25, "magnetic_order": "none"}, "notes_on_the_results": {"notes": ["Relaxing moves the nearest atoms: 6 Zr by 0.03 Å inwards on average.", "A learned potential (PET-OMat) gave DFT its first guess, and found no other low minimum by pushing the atoms around this vacancy.", "The remaining notes are on the crystal's structure and ground state.", "The crystal lies 25 meV per atom above another structure of this formula, a measured one (COD 1541211) in space group P-6m2."]}, "run_times": {"this_property": ["The learned potential PET-OMat, relaxations of a supercell with a vacancy (47 atoms, 1 defect position): 18 s on 16 vCPUs (Intel Xeon).", "r²SCAN relaxation in a fixed cell, 3 runs (16 k-points, 4 steps): from 45 s (47 atoms) to 4.0 min (47 atoms, spin-polarised) on 16 vCPUs (AMD EPYC), summing to 5.5 min.", "r²SCAN single point, 4 runs (47 atoms, spin-polarised): from 1.8 min (16 k-points) to 11 min (144 k-points) on 16 vCPUs (AMD EPYC), summing to 17 min.", "r²SCAN single point, 2 runs (8 atoms): 8 s (96 k-points) and 40 s (864 k-points) on 4 vCPUs (Intel Xeon 6975P-C).", "Together these used 6.2 vCPU-hours.", "Its runs, timed or not, include those on the perfect crystal, but not any shared ones behind its element's energy."]}}